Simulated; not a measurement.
{"formula": "MnInCr4Se8", "space_group": "F-43m", "property": "magnetocrystalline anisotropy and orbital moments", "method": {"name": "r²SCAN with spin–orbit coupling, by second variation with a local stand-in for r²SCAN's exchange–correlation kernel in the spins' response", "program": "dft", "known_error": "We haven't tested its orbital moments against measurements."}, "notes": ["Orbital moments are means over a site's atoms, within atomic spheres, in second variation, and positive where parallel to the atom's spin.", "The finest k-mesh has 125 points, with 173 empty bands and a smearing of 0.1 eV.", "An element's sites are numbered as they come in the structure.", "The remaining notes are on the crystal's structure and ground state.", "Without a U, r²SCAN can turn an insulating sulfide or selenide with moments into a metal, as r²SCAN did GaV₄S₈ in our tests, though most such metals had no gap in HSE06 either.", "r²SCAN can give a metal moments that are too large, or that the real one lacks, and can choose the wrong order."], "values": {"anisotropy_constant_MJ_per_m3": null, "spin_magnetisation_T": 0.66, "orbital_moments_μB": {"spins along a": {"Mn": 0.008, "Cr": -0.006, "Se1": 0.002, "Se2": 0.004}}}, "structure": {"cell": {"a": 10.8}, "sites": [["Mn", "4a", 0, 0, 0], ["In", "4c", 0.25, 0.25, 0.25], ["Cr", "16e", 0.6272, 0.6272, 0.6272], ["Se", "16e", 0.3896, 0.3896, 0.3896], ["Se", "16e", 0.8647, 0.8647, 0.8647]], "relaxed_in": "r²SCAN", "starting_structure": "a calculated one, made by putting other elements into a structure from the Materials Project or the Crystallography Open Database and relaxing it with the learned potential PET-OMat"}, "ground_state": {"method": "r²SCAN", "program": "dft", "energy_above_hull_meV_per_atom": 13, "magnetic_order": "ferromagnetic"}, "notes_on_the_results": {"notes": ["Spin–orbit coupling is added to the collinear state by second variation. In r²SCAN the spin moments within atomic spheres are Mn 4.28, In 0.03, Cr 3.16, Se1 −0.09, Se2 −0.10 μB.", "The crystal and its order are cubic, so to second order in the coupling no direction is favoured. The fourth-order constant that is left isn't calculated. In a metal it is usually some hundredths of a MJ/m³, but can be much more where an atom has a large orbital moment.", "The remaining notes are on the crystal's structure and ground state.", "The ground state's Fermi level lies about 0.7 eV above a gap of about 0.4 eV, with 1 electron between them for every 14 atoms."]}, "run_times": {"this_property": ["r²SCAN single point with force-theorem magnetic anisotropy (14 atoms, 5×5×5 k-mesh, spin-polarised): 2.6 min on 4 vCPUs (AMD EPYC)."]}}